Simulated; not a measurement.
{"formula": "Sc2PtCuGa4", "space_group": "Amm2", "property": "Bader charges", "method": {"name": "r²SCAN, with Bader's analysis of the density", "program": "our DFT code", "known_error": "In our tests on over 100 crystals, our DFT code's and VASP's mean charges of an element differed by 0.01 e in the median, and by about 0.3 e at most, in perchlorates, where our DFT code's match a calculation with all the electrons."}, "notes": ["Sites are numbered by element in the order of the structure's list, and are given only where an element's atoms differ by 0.05 e or more.", "A Bader charge is not an oxidation state: in a salt it's usually smaller, and in an alloy it also counts how the atoms share the space.", "Our own script averages the atoms' charges, and gives any maximum of the density on a bond between two like atoms of a non-metal or metalloid to those atoms.", "Electrons between the atoms, as in an electride, count as an atom's unless the density has a maximum there.", "The values leave out spin–orbit coupling."], "values": {"mean_charges_e": {"Sc": 1.57, "Pt": -1.72, "Cu": -0.74, "Ga": -0.17}, "charges_of_unlike_sites_e": {"Sc1": 1.6, "Sc2": 1.53, "Ga1": -0.07, "Ga2": -0.27}, "mean_basin_volumes_Å3": {"Sc": 11.5, "Pt": 23.9, "Cu": 16.3, "Ga": 16.9}}, "structure": {"cell": {"a": 6.433, "b": 4.174, "c": 9.735}, "sites": [["Sc", "2a", 0, 0, 0], ["Sc", "2b", 0.5, 0, 0.1639], ["Pt", "2a", 0, 0, 0.2863], ["Cu", "2b", 0.5, 0, 0.8799], ["Ga", "4c", 0.2068, 0, 0.712], ["Ga", "4c", 0.3045, 0, 0.4547]], "relaxed_in": "r²SCAN", "starting_structure": "a calculated one from the Open Quantum Materials Database"}, "ground_state": {"method": "r²SCAN", "program": "our DFT code", "energy_above_hull_meV_per_atom": 10, "magnetic_order": "none"}, "run_times": {"this_property": ["Our DFT code, r²SCAN single point with Bader charges (8 atoms, 750 k-points): 71 s on 4 vCPUs (AMD EPYC)."]}}